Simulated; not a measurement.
{"formula": "C6H9F6NdO9", "space_group": "P-1", "property": "band gap under pressure", "method": {"name": "r²SCAN+rVV10, from cells of slightly less and more volume with the shape and atoms relaxed, at 0 K", "program": "our DFT code", "known_error": "In our tests of r²SCAN on nine mostly stiff crystals without moments, the gap's dE/d ln V was on average 1.0 eV from the measured one and its dE/dP 7 meV per GPa, though a soft crystal's error per GPa can be many times that; none of those tests used our PAW files with 4f in the core."}, "notes": ["Its molecules, chains or layers are only weakly bound to one another, so the modulus, and any slope per GPa, is rough.", "With 4f held in the core, the band edges are those of the other electrons, and the real crystal may have a 4f level between them.", "The remaining notes are on the crystal's structure and ground state.", "Nd is calculated as trivalent, with its 4f electrons held in the core, so their moment and levels are left out. Its PAW file is pslibrary's, regenerated with an added f projector that was set by agreement with VASP.", "The gap in r²SCAN+rVV10 is usually too narrow, but the 4f levels that are left out, above all Pr's and Tb's, can really lie inside a wide gap, and make the real one narrower still."], "caution": "Some of these results are doubtful; see the notes after them.", "values": {"gap_slope_with_pressure_meV_per_GPa": 18.8, "gap_slope_with_log_volume_eV": -0.42, "least_direct_gap_slope_with_log_volume_eV": -0.58, "hydrostatic_bulk_modulus_GPa": 22.2}, "structure": {"cell": {"a": 8.286, "b": 9.267, "c": 9.291, "alpha": 66.4, "beta": 79.78, "gamma": 77.2}, "sites": [["Nd", "2i", 0.0251, 0.2421, 0.4548], ["H", "2i", 0.0648, 0.5119, 0.1396], ["H", "2i", 0.12, 0.5026, 0.8479], ["H", "2i", 0.2067, 0.1788, 0.7401], ["H", "2i", 0.0867, 0.3384, 0.7297], ["H", "2i", 0.2675, 0.382, 0.0553], ["H", "2i", 0.3125, 0.5542, 0.9606], ["H", "2i", 0.377, 0.9162, 0.1346], ["H", "2i", 0.4398, 0.5442, 0.666], ["H", "2i", 0.4409, 0.1626, 0.3631], ["C", "2i", 0.175, 0.0657, 0.2248], ["C", "2i", 0.2677, 0.0065, 0.0949], ["C", "2i", 0.287, 0.5073, 0.3883], ["C", "2i", 0.288, 0.887, 0.64], ["C", "2i", 0.4487, 0.8456, 0.7186], ["C", "2i", 0.4573, 0.5563, 0.3125], ["O", "2i", 0.0358, 0.5018, 0.7849], ["O", "2i", 0.1086, 0.2485, 0.6943], ["O", "2i", 0.0962, 0.9718, 0.3381], ["O", "2i", 0.1857, 0.2027, 0.2131], ["O", "2i", 0.193, 0.586, 0.4613], ["O", "2i", 0.2113, 0.7765, 0.6638], ["O", "2i", 0.2234, 0.4926, 0.9937], ["O", "2i", 0.2556, 0.0315, 0.5534], ["O", "2i", 0.258, 0.3924, 0.3646], ["F", "2i", 0.1642, 0.9447, 0.0457], ["F", "2i", 0.318, 0.1328, 0.9676], ["F", "2i", 0.4561, 0.7039, 0.846], ["F", "2i", 0.4471, 0.631, 0.1531], ["F", "2i", 0.4532, 0.9608, 0.774], ["F", "2i", 0.4923, 0.6653, 0.362]], "relaxed_in": "r²SCAN+rVV10", "starting_structure": "a measured one from the Crystallography Open Database"}, "ground_state": {"method": "r²SCAN+rVV10", "program": "our DFT code", "energy_above_hull_meV_per_atom": 231, "band_gap_eV": 5.07, "magnetic_order_without_4f_moments": "none"}, "notes_on_the_results": {"notes": ["With 2% less and more volume (steps of 0.02 in ln V), and the shape and atoms relaxed, the pressure changes by +0.48 and −0.41 GPa, which is a bulk modulus of 22.2 GPa. Each 1% of volume changes a by 0.31%, b by 0.38% and c by 0.31%, and the angles too.", "The r²SCAN+rVV10 gap changes by +7 meV when squeezed and by −10 meV when stretched, so dE/d ln V is −0.42 eV and dE/dP is 18.8 meV per GPa.", "The least direct gap changes by +11 meV when squeezed and by −12 meV when stretched, so its dE/d ln V is −0.58 eV and its dE/dP is 26.2 meV per GPa.", "A slope of under 1 eV in the volume is within the method's error, so even its sign is unsure.", "The remaining notes are on the crystal's structure and ground state.", "Its volume ends 8% smaller than in the measured structure from which it began. The calculation leaves out thermal and zero-point expansion."]}, "run_times": {"this_property": ["Our DFT code, r²SCAN+rVV10 relaxation in a fixed cell, 11 runs (62 atoms, 64 k-points): from 69 s (1 step) to 4.5 min (9 steps) on 16 vCPUs, summing to 33 min.", "Our DFT code, r²SCAN+rVV10 single point with band energies, 3 runs (62 atoms, bands at 65 k-points): from 22 s (3×3×3 k-mesh) to 46 s (18 k-points) on 16 vCPUs, summing to 91 s.", "Together these used 9.3 vCPU-hours."]}}